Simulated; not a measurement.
{"formula": "SrHfVO5", "space_group": "C2/c", "property": "band gap and magnetic moments under pressure", "method": {"name": "r²SCAN+U (U = 1 eV on V), from cells of slightly less and more volume with the shape and atoms relaxed, at 0 K", "program": "dft", "known_error": "In our tests of r²SCAN on nine mostly stiff crystals without moments, the gap's dE/d ln V was on average 1.0 eV from the measured one and its dE/dP 7 meV per GPa, though a soft crystal's error per GPa can be many times that, and those tests say nothing of a magnet's slopes."}, "notes": ["The slopes leave out spin–orbit coupling, which can change them.", "The remaining notes are on the crystal's structure and ground state.", "r²SCAN+U can choose the wrong magnetic order, or give one to a crystal that really has none.", "A U can give moments to a compound with one d electron that really has none, as it does the metal SrVO₃, and VO₂, whose ions really pair."], "caution": "Some of these results are doubtful; see the notes after them.", "values": {"gap_slope_with_pressure_meV_per_GPa": 4.8, "gap_slope_with_log_volume_eV": -0.49, "least_direct_gap_slope_with_log_volume_eV": -0.15, "log_moment_slope_with_log_volume": 0.13, "hydrostatic_bulk_modulus_GPa": 101}, "structure": {"cell": {"a": 6.863, "b": 9.468, "c": 7.537, "beta": 112.28}, "sites": [["Sr", "4e", 0, 0.3279, 0.25], ["Hf", "4a", 0, 0, 0], ["V", "4e", 0, 0.6792, 0.25], ["O", "4e", 0, 0.0733, 0.25], ["O", "8f", 0.0953, 0.2053, 0.61], ["O", "8f", 0.1785, 0.4412, 0.915]], "relaxed_in": "r²SCAN+U (U = 1 eV on V)", "starting_structure": "a calculated one from the Alexandria database"}, "ground_state": {"method": "r²SCAN+U", "program": "dft", "energy_above_hull_meV_per_atom": 66, "band_gap_eV": 0.81, "band_gap_with_spin_orbit_eV": 0.81, "magnetic_order": "ferromagnetic", "kind_of_order_is_decided_in_this_method": false}, "notes_on_the_results": {"notes": ["With 2% less and more volume (steps of 0.02 in ln V), and the shape and atoms relaxed, in the same magnetic order, the pressure changes by +2.10 and −1.93 GPa, which is a bulk modulus of 101 GPa. Each 1% of volume changes a by 0.60%, b by 0.14% and c by 0.41%, and the angles too.", "The r²SCAN+U gap changes by +10 meV when squeezed and by −9 meV when stretched, so dE/d ln V is −0.49 eV and dE/dP is 4.8 meV per GPa.", "The least direct gap changes by +4 meV when squeezed and by −2 meV when stretched, so its dE/d ln V is −0.15 eV and its dE/dP is 1.5 meV per GPa.", "The integral of the spin density's size, which is 0.14 μB per atom, changes by −0.27% when squeezed and by +0.25% when stretched, so d ln m/d ln V is 0.13. The net moment doesn't change.", "In this method a strain lowers the structure's energy, so it is mechanically unstable, and these results are for it with its symmetry kept.", "A slope of under 1 eV in the volume is within the method's error, so even its sign is unsure.", "The remaining notes are on the crystal's structure and ground state.", "The magnetic order is undecided, since the lowest states are too close to rank with confidence.", "The gap depends on the order: in r²SCAN+U and on the same k-points, another state, with opposed spins and no net moment, has a gap that is 0.31 eV wider."]}, "run_times": {"this_property": ["r²SCAN+U relaxation in a fixed cell, 7 runs (16 atoms, 180 k-points, spin-polarised): from 29 s (2 steps) to 61 s (5 steps) on 16 vCPUs (AMD EPYC), summing to 5.3 min.", "r²SCAN+U single point with band energies, 3 runs (16 atoms, 180 k-points, spin-polarised): from 21 s (bands at 58 k-points) to 28 s (bands at 56 k-points) on 16 vCPUs (AMD EPYC), summing to 71 s.", "Together these used 1.7 vCPU-hours."]}}